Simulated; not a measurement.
{"formula": "SrRuO3", "space_group": "Pm-3m", "property": "phonon-limited electrical resistivity", "method": {"name": "An attempt at harmonic phonons and their coupling to each spin's electrons by linear response in PBEsol, without spin–orbit coupling", "program": "dft", "known_error": "It leaves out magnons and disorder of the spins, and in our tests it gave 0.24 to 0.79 times the measured resistivities of seven magnets that are ordered at 300 K, and Fe's current a polarisation of 21%, against 77% measured in a film (arXiv:2412.20531)."}, "notes": ["It's in PBEsol since the DFT code's linear response in r²SCAN doesn't take magnets.", "The remaining notes are on the crystal's structure and ground state.", "A real form can lie above another if it is made at high pressure or temperature. DFT can also misrank two forms, as r²SCAN puts rutile above anatase, and hcp Co above bcc.", "Without a U, r²SCAN can turn an insulating oxide or halide with moments into a metal.", "r²SCAN can give a metal moments that are too large, or that the real one lacks, and can choose the wrong order."], "caution": "The crystal's structure or ground state is in some doubt; see the notes after the results.", "values": {"resistivity_300K_microohm_cm": null}, "structure": {"cell": {"a": 3.938}, "sites": [["Sr", "1a", 0, 0, 0], ["Ru", "1b", 0.5, 0.5, 0.5], ["O", "3c", 0, 0.5, 0.5]], "relaxed_in": "r²SCAN", "starting_structure": "a calculated one from the Materials Project"}, "ground_state": {"method": "r²SCAN", "program": "dft", "energy_above_hull_meV_per_atom": 26, "magnetic_order": "ferromagnetic"}, "notes_on_the_results": {"notes": ["No value is given. In PBEsol it has an imaginary harmonic phonon, of 15.2i meV at q = (0.33, 0.33, 0) in the reciprocal axes of the cell that is given. In this magnetic order the crystal may distort, or be held by its atoms' own motion, or the functional may be wrong. In that phonon, O has 100% of the atoms' mean square displacement. Of the mean square motion between O and its nearest neighbours (Ru), nearly all is across the bonds. The run stops at the first phonon past about 2.5i meV, so any that it hadn't reached may be more strongly imaginary. For the linear response, the crystal was first relaxed again in PBEsol, where its volume is 2.1% smaller. The moments within its atoms' spheres are 35% smaller than the ground state's, and its net moment is 1.42 μB per formula unit, against the ground state's 2.11.", "The remaining notes are on the crystal's structure and ground state.", "The crystal lies 26 meV per atom above another structure of this formula, one from the Materials Project in space group Pnma.", "The ground state leaves out spin–orbit coupling, which is strong on Ru, and can change or remove the moments, and with them the order and any gap."]}, "run_times": {"this_property": ["PBEsol single point, 2 runs (5 atoms, spin-polarised): 5 s (128 k-points) and 7 s (1,458 k-points) on 4 vCPUs (AMD EPYC).", "PBEsol relaxation (5 atoms, 686 k-points, spin-polarised, 4 steps): 8 s on 4 vCPUs (AMD EPYC).", "PBEsol DFPT electron–phonon coupling with its ground state and Boltzmann resistivity, stopped early after an imaginary phonon (5 atoms, 9×9×9 k-mesh, 3×3×3 q-mesh, spin-polarised): 2.1 min on 16 vCPUs (AMD EPYC).", "Together these used 34 vCPU-minutes."]}}